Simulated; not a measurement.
{"formula": "Cs2BiGaBr6", "space_group": "I4/m", "property": "band gap", "method": {"name": "HSE06, without phonons or spin–orbit coupling, but for the values that name the coupling", "program": "dft", "known_error": "In our tests on 56 compounds of Tl, Pb or Bi, HSE06 without spin–orbit coupling missed the measured gap by 0.5 eV on average, and was usually too wide."}, "notes": ["The change that spin–orbit coupling makes to the gap is from HSE06 made self-consistent with it.", "In our tests on 16 gaps under 4 eV, HSE06 with the coupling was 0.2 eV narrower than measured on average, and it can be 1 eV narrower in an ionic crystal.", "The remaining notes are on the crystal's structure and ground state.", "The ground state's two gaps alone don't show whether spin–orbit coupling has inverted the bands."], "caution": "Some of these results are doubtful; see the notes after them.", "structure": {"cell": {"a": 8.038, "c": 11.497}, "sites": [["Cs", "4d", 0, 0.5, 0.25], ["Bi", "2a", 0, 0, 0], ["Ga", "2b", 0, 0, 0.5], ["Br", "4e", 0, 0, 0.2485], ["Br", "8h", 0.2168, 0.2808, 0]], "relaxed_in": "r²SCAN+rVV10", "starting_structure": "a calculated one from the Open Quantum Materials Database"}, "values": {"band_gap_eV": 1.04, "gap_type": "direct", "valence_top_at": "Γ", "conduction_bottom_at": "Γ", "least_direct_gap_eV": 1.04, "band_gap_with_spin_orbit_eV": 0.0}, "ground_state": {"method": "r²SCAN+rVV10", "program": "dft", "energy_above_hull_meV_per_atom": 81, "band_gap_eV": 0.81, "band_gap_with_spin_orbit_eV": 0.13, "magnetic_order": "none"}, "notes_on_the_results": {"notes": ["With the coupling, any gap is under 0.05 eV."]}, "run_times": {"this_property": ["HSE06 single point with band energies, 3 runs (10 atoms): from 16 s (16 k-points, bands at 1 k-point) to 27 s (4×4×4 k-mesh, bands at 1 k-point) on 16 vCPUs (Intel Xeon), summing to 62 s.", "HSE06+SOC single point (10 atoms, 3×3×3 k-mesh): 89 s on 16 vCPUs (Intel Xeon).", "Together these used 40 vCPU-minutes."]}}